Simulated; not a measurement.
{"formula": "Ca2Pt4Ga3As", "space_group": "P-4m2", "property": "optical response and colour of a metal", "method": {"name": "r²SCAN", "program": "dft", "known_error": "In our tests on 21 metals, its reflectance near 633 nm missed the measured one by 4 percentage points in the median, but by 19 to 28 in copper, TiN and AuAl₂, and in an earlier test by 38 in VN."}, "notes": ["The spectrum is that of independent particles, without local fields or spin–orbit coupling. The free electrons' damping isn't calculated, but taken as 0.1 eV. The transitions between bands are smeared by 0.1 eV, and their lifetimes, which would smooth peaks and dips, are left out.", "A reflectance is a flat surface's at normal incidence, and the colour is that of its mirror reflection in daylight. They and ε are means over polarisations. The film is free-standing and has that mean ε, and the sunlight is AM1.5G. The sphere is far smaller than the wavelength, and a value for a range is a mean over photon energy.", "The lowest plasmon is taken as the first energy at which ε₁ rises through zero with an ε₂ under 2, or under 5 if that zero is sharp. The strongest peak of energy loss can lie far higher. Over 8 eV ε₁ often grazes zero, so the plasmon can be many eV wide, and another zero could have counted. Its energy hasn't been tested against measurement."], "structure": {"cell": {"a": 4.206, "c": 10.565}, "sites": [["Ca", "2g", 0, 0.5, 0.2542], ["Pt", "1a", 0, 0, 0], ["Pt", "1b", 0.5, 0.5, 0], ["Pt", "2g", 0, 0.5, 0.6339], ["Ga", "1c", 0.5, 0.5, 0.5], ["Ga", "2g", 0, 0.5, 0.8664], ["As", "1d", 0, 0, 0.5]], "relaxed_in": "r²SCAN", "starting_structure": "a calculated one from the Alexandria database"}, "values": {"unscreened_plasma_energy_of_free_electrons_eV": 3.29, "least_unscreened_plasma_energy_over_polarisations_eV": 1.79, "polarisation_of_plasmon_and_onset": "across c", "lowest_plasmon_eV": 13.42, "interband_onset_eV": null, "reflectance_percent": {"450 nm": 53, "550 nm": 65, "633 nm": 70, "650 nm": 71}, "permittivity_at_633_nm": {"ε1": -13, "ε2": 18}, "interband_ε2": {"0.5 eV": 55, "0.75 eV": 63, "1 eV": 53, "1.25 eV": 46, "1.5 eV": 36, "2 eV": 17, "3 eV": 6.9, "5 eV": 6.3}, "plasmonic_quality_−ε1/ε2_at_633_nm": 0.75, "colour_CIELAB": {"L*": 85, "a*": -1, "b*": 12, "C*": 12}, "sunlight_absorbed_by_an_opaque_piece_percent": 35, "daylight_through_a_10_nm_film_percent": 31, "width_of_hyperbolic_range_eV": 0.0, "absorption_of_a_small_sphere_in_water_um2_per_um3": {"400 to 700 nm": 25, "700 to 1350 nm": 3.5}, "mean_interband_ε2_from_800_to_2500_nm": 51}, "ground_state": {"method": "r²SCAN", "program": "dft", "energy_above_hull_meV_per_atom": 61, "magnetic_order": "none"}, "notes_on_the_results": {"notes": ["The free electrons' plasma energy is 3.29 eV (3.8 across c and 1.8 along c). The plasmon is given for light polarised across c, where the crystal conducts best. That polarisation's ε₁ first rises through zero at 0.87 eV, but with an ε₂ of 51 that is too damped to count as a plasmon. The lowest zero that is sharp, or has little loss, is the plasmon at 13.42 eV.", "For light polarised across c, the ε₂ of the transitions between bands is already over 1 at 0.3 eV, the lowest energy that is looked at, so no onset is given. A clear window, in which it stays under 1 just above the plasmon, is looked for only where the plasmon lies under 5 eV.", "At 633 nm, depending on the polarisation, it reflects 71% across c and 67% along c, a contrast of 4 points.", "The absorption of a small sphere of it in water has no strong, clear peak between 0.5 and 5 eV, but rises to 52 μm² per μm³ by 5 eV. The sphere's plasmon needs ε₁ near −3.5 and a small ε₂.", "From 5.40 eV to 6.89 eV, ε₁ is negative for one polarisation and positive for another, and that is the widest of several such stretches. But to count as hyperbolic it has to be larger in size than ε₂ in both, and no such range is 0.05 eV wide. Within that stretch it comes nearest at 5.67 eV, where ε is 1.2 + 6.0i across c and −1.5 + 7.6i along c."]}, "run_times": {"this_property": ["r²SCAN single point with independent-particle optics (10 atoms, 300 k-points, 75-point k-mesh for the optics, 161 bands, k·p interpolation between the k-points): 1.8 min on 4 vCPUs (Intel Xeon)."]}}